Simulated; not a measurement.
{"formula": "InTe", "space_group": "P-6m2", "property": "electronic permittivity and Born charges", "method": {"name": "HSE06 perturbation theory, with the ions held, on the structure from r²SCAN+rVV10", "program": "dft", "known_error": "In our tests of HSE06 on 19 crystals without moments, the electronic permittivity was typically 2% from the measured one, and at worst 35% too low."}, "notes": ["The indices and the reflectance, at normal incidence, hold well below the gap and above the vibrations, and the polarisability is by Clausius and Mossotti's relation. A single permittivity is a mean over directions, and the single index and the reflectance follow from the mean electronic permittivity. The principal indices are listed lowest first, and the birefringence is their spread.", "Tensors have x along a and y in the plane of a and b, and a Born tensor is that of the atom at its site's listed position, with a row for each direction of the field. An element's sites are numbered in the structure's order.", "The structure's stability wasn't tested in HSE06.", "The values leave out spin–orbit coupling.", "The remaining notes are on the crystal's structure and ground state.", "Without spin–orbit coupling, a narrow gap in r²SCAN+rVV10 of a compound of Sb, Te, Hg or Tl can be too wide as well as too narrow."], "caution": "Some of these results are doubtful; see the notes after them.", "values": {"electronic_permittivity": 8.25, "refractive_index": 2.87, "principal_refractive_indices": [2.772, 2.922, 2.922], "birefringence": 0.15, "reflectance_below_the_gap": 0.234, "electronic_polarisability_Å3_per_formula_unit": 12.1, "electronic_permittivity_tensor": [[8.54, 0, 0], [0, 8.54, 0], [0, 0, 7.68]], "born_charges_e": [{"site": "In1", "mean": 1.92, "tensor": [[2.33, 0, 0], [0, 2.33, 0], [0, 0, 1.1]]}, {"site": "In2", "mean": 1.95, "tensor": [[2.37, 0, 0], [0, 2.37, 0], [0, 0, 1.1]]}, {"site": "Te1", "mean": -1.91, "tensor": [[-2.34, 0, 0], [0, -2.34, 0], [0, 0, -1.07]]}, {"site": "Te2", "mean": -1.95, "tensor": [[-2.36, 0, 0], [0, -2.36, 0], [0, 0, -1.13]]}]}, "structure": {"cell": {"a": 4.312, "c": 17.774}, "sites": [["In", "2g", 0, 0, 0.0782], ["In", "2h", "1/3", "2/3", 0.4218], ["Te", "2g", 0, 0, 0.3443], ["Te", "2i", "2/3", "1/3", 0.1558]], "relaxed_in": "r²SCAN+rVV10", "starting_structure": "a guess, made by putting other elements into another crystal's structure, and relaxing or resizing it with learned potentials"}, "ground_state": {"method": "r²SCAN+rVV10", "program": "dft", "energy_above_hull_meV_per_atom": 0, "magnetic_order": "none"}, "notes_on_the_results": {"notes": ["Where the gap without exact exchange is narrow or closed, as it is here, HSE06's electronic permittivity can be far off."]}, "run_times": {"this_property": ["HSE06 single point (8 atoms, 50 k-points): 17 s on 16 vCPUs (AMD EPYC).", "HSE06 DFPT permittivity and Born charges with their ground state (8 atoms, 50 k-points, 784-point k-mesh for the field's response in a reduced basis, 2,904-point k-mesh for the sum of the electric susceptibility, 9-point k-mesh for the exact exchange in that response): 11 min on 32 vCPUs (AMD EPYC).", "Together these used 5.9 vCPU-hours."]}}